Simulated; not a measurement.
{"formula": "CsBaTiF6", "space_group": "Imma", "property": "effective masses", "method": {"name": "r²SCAN+U without spin–orbit coupling or phonons, as the bare bands' conductivity masses, averaged over each edge's carriers at 300 K", "program": "The DFT code and BoltzTraP2 26.3.1"}, "notes": ["A carrier's mass is the harmonic mean over directions.", "The distance to the next band is the least at one k-point, among the states within 0.1 eV of the edge.", "A density-of-states mass is that of one band with both spins which would hold as many carriers.", "The moments are held in their order, which a real crystal may have lost at 300 K. Another order, even of nearly the same energy, can halve or double a heavy mass.", "Values are capped at 50 mₑ. A heavier mass is only rough, and the interpolation's noise can make it far too light.", "These masses can depend strongly on the U, and with the same U two codes differed by a quarter in one of our tests. Real carriers in such a crystal may hop as small polarons, which are left out.", "Coordinates of k are in the reciprocal axes of the conventional cell.", "The remaining notes are on the crystal's structure and ground state.", "In our tests on five chlorides and bromides, the gap in r²SCAN with a U was up to 1.5 eV too narrow. We have tested no fluoride, whose gap may be several eV too narrow.", "r²SCAN+U can choose the wrong magnetic order, or give one to a crystal that really has none.", "A U can give moments to a compound with one d electron that really has none, as it does the metal SrVO₃, and VO₂, whose ions really pair."], "caution": "Some of these results are doubtful; see the notes after them.", "values": {"electron_mass_mₑ": 10, "electron_masses_by_direction_mₑ": {"along a": 3.3, "along c": "over 50", "along b": "over 50"}, "electron_density_of_states_mass_mₑ": 9.7, "effective_density_of_conduction_states_at_300_K_per_cm3": 7.5e+20, "conduction_bottom_at": "Γ", "distance_to_the_next_conduction_band_of_its_spin_eV": 0.12, "distance_to_the_conduction_bottom_of_the_other_spin_eV": 0.63, "hole_mass_mₑ": 32, "hole_masses_by_direction_mₑ": {"along a": 16, "along c": "over 50", "along b": "over 50"}, "hole_density_of_states_mass_mₑ": 12, "effective_density_of_valence_states_at_300_K_per_cm3": 1e+21, "valence_top_at": "zone-boundary point k = (0, 0, 1)", "distance_to_the_next_valence_band_of_its_spin_eV": 0.0, "distance_to_the_valence_top_of_the_other_spin_eV": "over 3"}, "structure": {"cell": {"a": 7.743, "b": 8.514, "c": 10.591}, "sites": [["Cs", "4e", 0, 0.25, 0.5936], ["Ba", "4a", 0, 0, 0], ["Ti", "4c", 0.25, 0.25, 0.25], ["F", "4e", 0, 0.25, 0.1841], ["F", "4e", 0, 0.25, 0.8729], ["F", "16j", 0.2131, 0.0847, 0.3746]], "relaxed_in": "r²SCAN+U (U = 1.4 eV on Ti)", "starting_structure": "a calculated one from the Alexandria database"}, "ground_state": {"method": "r²SCAN+U", "program": "dft", "energy_above_hull_meV_per_atom": 37, "magnetic_order": "ferromagnetic", "kind_of_order_is_decided_in_this_method": false}, "notes_on_the_results": {"notes": ["Electrons, whose edge lies at Γ: 3.34 mₑ along a, 1400 along c and over 1800 along b, with a harmonic mean of 9.97. Their density-of-states mass, that of one band with both spins which would hold as many carriers as all their valleys do, is 9.67 mₑ. At the edge's own wavevector, the next band of its spin lies 0.24 eV higher. Among the states within 0.1 eV of the edge, that vertical distance falls to about 0.12 eV. The other spin's edge lies about 0.63 eV higher.", "Holes, whose edge lies at the zone-boundary point k = (0, 0, 1): 16.2 mₑ along a, 53 along c and 81 along b, with a harmonic mean of 32.4. Their density-of-states mass, that of one band with both spins which would hold as many carriers as all their valleys do, is 11.6 mₑ. At the edge's own wavevector, the next band of its spin lies 0.15 eV lower. Among the states within 0.1 eV of the edge, that vertical distance falls to zero. The other spin's edge lies about 3.60 eV lower.", "The remaining notes are on the crystal's structure and ground state.", "The magnetic order is undecided, since the lowest states are too close to rank with confidence."], "on_the_method": {"known_error": "We have no test on magnets or on bands as narrow as its electrons' and holes', whose masses depend strongly on the functional and the U, and whose real carriers often hop as small polarons."}}, "run_times": {"this_property": ["r²SCAN+U single point with band energies, 5 runs (18 atoms, 128 k-points, spin-polarised): from 25 s (bands at 33 k-points) to 2.5 min (bands at 320 k-points) on 16 vCPUs (Intel Xeon), summing to 6.4 min.", "BoltzTraP2, band interpolation and Boltzmann transport (18 atoms, 6 bands, 313 irreducible k-points): 4 s on 4 vCPUs (Intel Xeon).", "Together these used 1.7 vCPU-hours."]}}